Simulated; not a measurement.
{"formula": "Ta6Nb5Ir", "space_group": "Immm", "property": "electric field gradients and quadrupole couplings", "method": {"name": "r²SCAN", "program": "dft", "known_error": "In our tests on 74 crystals, 83 quadrupole couplings of various elements lay typically 10% from the measured ones, and within 25% four times in five, though small ones can be far off."}, "notes": ["Spin–orbit coupling is left out, which can move the gradients at and beside Ta and Ir. In our tests it moved some heavy elements' by next to nothing, and Bi's in Bi₂Se₃ by over half."], "caution": "Some of these results are doubtful; see the notes after them.", "structure": {"cell": {"a": 4.656, "b": 6.558, "c": 13.797}, "sites": [["Ta", "4g", 0, 0.2536, 0], ["Ta", "8l", 0, 0.2481, 0.335], ["Nb", "2b", 0, 0.5, 0.5], ["Nb", "4i", 0, 0, 0.1649], ["Nb", "4j", 0.5, 0, 0.3335], ["Ir", "2c", 0.5, 0.5, 0]], "relaxed_in": "r²SCAN", "starting_structure": "a calculated one from the Alexandria database"}, "values": {"sites": null}, "ground_state": {"method": "r²SCAN", "program": "dft", "energy_above_hull_meV_per_atom": 10, "magnetic_order": "none"}, "notes_on_the_results": {"notes": ["The gradients are for atoms at rest. Vzz is the tensor's principal value of largest size, in 10²¹ V/m², and η its asymmetry. C_Q is the size of eQVzz/h, for ¹⁹¹Ir, which has spin 3/2 and Q = +816 mb (Stone, IAEA, INDC(NDS)-0833, 2021). A site's number counts its element's sites in the structure's order. None is given as a value, since a gradient at Ir didn't settle.", "The gradient at Ir didn't settle, since its Vzz of about +0.70 changes by 0.46 on a coarser mesh of k-points.", "Vzz at other sites: Ta1 −5.27, Ta2 −4.28, Nb1 +8.16, Nb2 +0.96, Nb3 −4.05.", "At another element's site that isn't called unsure, a coarser mesh of k-points may change the gradient by up to a quarter, or by 0.04 × 10²¹ V/m² where it is small."]}, "run_times": {"this_property": ["r²SCAN single point with electric field gradients, 2 runs (12 atoms, 800 eV cutoff): 40 s (432 k-points) and 77 s (960 k-points) on 16 vCPUs (AMD EPYC)."]}}